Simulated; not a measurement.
{"formula": "Ba3AgTa2O9", "space_group": "C2/m", "property": "electric field gradients and quadrupole couplings", "method": {"name": "r²SCAN", "program": "dft", "known_error": "In our tests on 74 crystals, none a known magnet or with a U, 83 quadrupole couplings lay typically 10% from the measured ones, but small ones can be far off, and in four salts with nearly degenerate d orbitals Fe's Mössbauer splittings were mostly 1.6 to 3 times too large."}, "notes": ["The gradients are for atoms at rest. Vzz is the tensor's principal value of largest size. A coupling is the size of eQVzz/h, for the isotope's tabulated quadrupole moment Q (Stone, IAEA, INDC(NDS)-0833, 2021). A site's number counts its element's sites in the structure's order.", "Spin–orbit coupling is left out, which can move the gradients at and beside Ta. In our tests it moved some heavy elements' by next to nothing, and Bi's in Bi₂Se₃ by over half.", "The gradients are those of the magnetic state, whose order, uneven filling of the orbitals or slight distortion can give a site a gradient or an asymmetry that the structure's symmetry forbids. Where it makes a site's atoms differ, the largest is given. An NQR line leaves out the hyperfine field of that order, which would split it.", "The remaining notes are on the crystal's structure and ground state.", "r²SCAN can choose the wrong magnetic order, or give one to a crystal that really has none."], "caution": "Some of these results are doubtful; see the notes after them.", "structure": {"cell": {"a": 10.081, "b": 5.922, "c": 7.281, "beta": 92.61}, "sites": [["Ag", "2a", 0, 0, 0], ["Ba", "2c", 0, 0, 0.5], ["Ba", "4i", 0.3351, 0, 0.8398], ["Ta", "4i", 0.3296, 0, 0.3326], ["O", "2d", 0, 0.5, 0.5], ["O", "4f", 0.25, 0.25, 0.5], ["O", "4i", 0.1622, 0, 0.1908], ["O", "8j", 0.0992, 0.2676, 0.8145]], "relaxed_in": "r²SCAN", "starting_structure": "a calculated one from the Alexandria database"}, "values": {"sites": {"Ag": {"Vzz_1e21_V_per_m2": 15.7, "asymmetry": 0.01}, "Ba1": {"Vzz_1e21_V_per_m2": -3.55, "asymmetry": 0.18, "isotope": "137Ba", "quadrupole_coupling_size_MHz": 20.3, "highest_NQR_line_MHz": 10.2}, "Ba2": {"Vzz_1e21_V_per_m2": -1.92, "asymmetry": 0.94, "isotope": "137Ba", "quadrupole_coupling_size_MHz": 11.0, "highest_NQR_line_MHz": 6.23}, "Ta": {"Vzz_1e21_V_per_m2": 6.32, "asymmetry": 0.61, "isotope": "181Ta", "quadrupole_coupling_size_MHz": 485, "highest_NQR_line_MHz": 99.8}, "O1": {"Vzz_1e21_V_per_m2": 2.77, "asymmetry": 0.16, "Vzz_axis": "at 12° to its shortest bond (to Ta)", "isotope": "17O", "quadrupole_coupling_size_MHz": 1.72, "highest_NQR_line_MHz": 0.512}, "O2": {"Vzz_1e21_V_per_m2": 2.35, "asymmetry": 0.11, "Vzz_axis": "at 18° to its shortest bond (to Ta)", "isotope": "17O", "quadrupole_coupling_size_MHz": 1.45, "highest_NQR_line_MHz": 0.435}, "O3": {"Vzz_1e21_V_per_m2": 6.49, "asymmetry": 0.05, "Vzz_axis": "towards a neighbouring Ag", "isotope": "17O", "quadrupole_coupling_size_MHz": 4.02, "highest_NQR_line_MHz": 1.2}, "O4": {"Vzz_1e21_V_per_m2": 1.57, "asymmetry": 0.18, "Vzz_axis": "at 16° to its shortest bond (to Ta)", "isotope": "17O", "quadrupole_coupling_size_MHz": 0.971, "highest_NQR_line_MHz": 0.289}}}, "ground_state": {"method": "r²SCAN", "program": "dft", "energy_above_hull_meV_per_atom": 22, "magnetic_order": "antiferromagnetic"}, "notes_on_the_results": {"notes": ["By Löwdin's projections, O1's p orbital along the axis of Vzz holds 1.62 electrons, and the two across it 1.69 each on average; O2's p orbital along the axis of Vzz holds 1.64 electrons, and the two across it 1.69 each on average; O3's p orbital along the axis of Vzz holds 1.56 electrons, and the two across it 1.71 each on average. These counts move charge from anions to cations, so they compare only between sites with like neighbours, and to about 0.03 electron. In our tests an imbalance of under 0.2 electron followed the gradient poorly.", "Where the asymmetry is near 1, Vzz's sign and axis say little.", "The remaining notes are on the crystal's structure and ground state.", "The crystal's relaxation began in space group P-3m1 with 15 atoms in the primitive cell, and didn't keep that symmetry.", "Without a U, the gap in r²SCAN of a compound with moments on an open d shell can be several times too narrow."]}, "run_times": {"this_property": ["r²SCAN single point with electric field gradients (30 atoms, 108 k-points, spin-polarised): 58 s on 16 vCPUs (AMD EPYC).", "r²SCAN single point (30 atoms, 108 k-points, spin-polarised): 75 s on 16 vCPUs (AMD EPYC).", "Together these used 35 vCPU-minutes."]}}